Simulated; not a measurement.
{"fragment": "CH2OH", "formula": "CH3O", "covered_by": "tmm*, 3 in the cell, or 2.2 a nm²", "abbreviations": {"tmm": "trimethylenemethane, C4H6"}, "face": "Ru(10-15)", "about": "Part of a network of reactions for the thermal atomic layer deposition of Ru on itself. The slab was cut from the crystal at rev-vdW-DF2's lattice (a = 2.711, c = 4.276 Å), and is 7.2 Å thick, with its lowest 50% of atoms held. It has narrow (0001) terraces, between steps of both close-packed sorts. In rev-vdW-DF2's tests of this slab with Cl, CO and an adatom, a finer k-mesh than the energies' moved an energy of adsorption by up to 0.01 eV (0.6%), a wider cell (where the site was the same) by 0.01 eV (0.6%), and more held layers by 0.13 eV (7.0%), where the percentages are of those energies' mean size.", "method": "Plane-wave PAW DFT in our DFT code. rev-vdW-DF2 made the structures and vibrations, from starts that learned potentials proposed, and r²SCAN+rVV10, optB88-vdW and RPBE are single points on those structures. optB88-vdW is close kin to rev-vdW-DF2, so their agreement shows little. RPBE has no dispersion, so it binds large fragments too weakly, to the slab and to each other. A star marks what is adsorbed. Energies are electronic, with no zero-point energy unless they say so. PET-MAD ran with D3 dispersion. The slab is Ru80, with its lowest 40 atoms held, in a cell of 1.35 nm² by 22.5 Å, with a dipole correction. Its k-mesh is 2×2 shifted for structures and 3×3 for energies, which are extrapolated from a Gaussian smearing of 0.2 eV. Each energy had a search for lower electronic states. rev-vdW-DF2's also tested for a magnet, and the other methods have spin only where it found one. In a bond or a structure the slab's atoms are marked (s) and the layer's (l), and z is from the slab's highest atom under the layer alone. Atoms count as bonded within 1.22 times the sum of their covalent radii plus 0.1 Å, and hollows of different stacking aren't told apart. Wavenumbers are with the slab held still, so by the reduced mass the stretch of a bond to one of its atoms is too low, by up to about half where that atom is much the lighter. The layer is held still too, so the stretch of a heavy atom's bond to one of its light atoms can be several times too low. The layer's copies are spectators, and whatever the equation names is added to them. Every structure has that same count, which stay whole on the slab but are arranged anew, and its energy is taken against the layer alone, as its own search arranged it, which needn't be the lowest way. What is added can squeeze the spectators into the rest of a small cell, which can cost more than on a wide face at this coverage. Only a metal atom that is added, bare or in a complex, may bond to spectators, and not if one of its ligands is their like. Any other bond to one counts as another species, and so as another step. Whether such a layer would form, or last at a process's temperature, isn't tested here.", "the_layer_alone_in_rev-vdW-DF2": {"copies_by_their_bonds": {"C to 1 Ru (×4)": 2, "C to 1 Ru (×3)": 1}}, "known_errors": ["Against 9 binding energies of H, O and small molecules on Ru, Rh and Ir, derived from measurements, the mean absolute error was 0.33 eV (29% of the mean size) in rev-vdW-DF2, 0.49 (43%) in r²SCAN+rVV10, 0.33 (29%) in optB88-vdW and 0.29 (25%) in RPBE. In rev-vdW-DF2, all of them were too strong. RPBE's error is mostly that of NH₃ and two alkanes, which it binds too weakly or not at all. In rev-vdW-DF2, 7 differences between them of over 0.2 eV (0.61 on average) were 25% off, and 100% had the right sign. So rev-vdW-DF2 missed our pass mark (0.2 eV and 25%, with differences under 50% off and 85% right in sign). Trends between faces are barely tested. No measured case had a halogen, a precursor or a large ligand, or was on Mo or a compound.", "That check is of clean faces. Among spectators only two values were checked, water's binding among O on Ru and CO's barrier to burning among O on Rh (with 0.44 of a layer, against the measured 0.5), and the mean absolute error was 0.18 eV (20% of the mean size) in rev-vdW-DF2, 0.33 (37%) in r²SCAN+rVV10, 0.18 (21%) in optB88-vdW and 0.27 (30%) in RPBE. These are too few for a pass.", "A lower arrangement may exist. A fragment that is no step's reactant has seldom had such a start.", "Of 161 random states and tops on covered faces, a search twice as long from another seed found one lower by over 0.1 eV for 29 (18%), by 1.12 eV at most, and only a higher one for 25. It found one for 1 of the 2 that had none.", "In 14 random cases with no spin in the narrower cells, VASP's r²SCAN+rVV10 gave the saddles' heights over their two ends within 0.008 eV of this program's on average (1.0% of their mean size), and 0.04 eV at worst."], "search": "The learned potential PET-MAD relaxed 64 starts, and then 32 changes to the lowest. Some were set aside, as it bonded to a spectator (6 starts); a spectator broke up (3 starts). Another learned potential relaxed the lowest again. DFT relaxed 5 of the proposed structures.", "reaction": "CH4(g) + H2O(g) → CH2OH* + 1.5 H2(g)", "its_energy_eV": {"covered": {"rev-vdW-DF2": 0.76, "r²SCAN+rVV10": 0.76, "optB88-vdW": 0.77, "RPBE": 1.58, "range": "0.82 eV, 85% of their mean size (0.01 eV without RPBE)", "signs": "agree"}, "clean": {"rev-vdW-DF2": 0.36, "r²SCAN+rVV10": 0.32, "optB88-vdW": 0.35, "RPBE": 1.15}}, "rise_from_the_clean_face_eV": {"rev-vdW-DF2": 0.41, "r²SCAN+rVV10": 0.45, "optB88-vdW": 0.43, "RPBE": 0.43, "range": "0.04 eV, 9% of their mean size (0.04 eV without RPBE)", "signs": "agree"}, "in_rev-vdW-DF2": {"bonded": "C to 2 Ru; H to 1 Ru", "bonded_on_the_clean_face": "C to 1 Ru; O to 1 Ru", "bonds_to_the_slab_Å": {"C1–Ru(s)": [2.14, 2.25], "H2–Ru(s)": [1.91]}, "own_bonds_Å": {"C1–H2": 1.18, "C1–H3": 1.1, "C1–O4": 1.41, "O4–H5": 0.99}, "bader_charge_e": -0.26, "bader_charges_e": {"C1": 0.21, "H2": -0.02, "H3": 0.06, "O4": -1.04, "H5": 0.54}, "work_function_eV": {"the_layer_alone": 4.24, "with_it": 4.27}, "wavenumbers_cm-1": "65 77 182 251 421 455 603 965 998 1153 1316 1422 2181 2945 3382", "to_the_nearest_spectators_Å": ["H5–H(l) 2.57", "H2–H(l) 2.63", "H5–H(l) 3.33"], "structure_Å": "C1 0.00 0.00 1.70; H2 0.33 -1.12 1.86; H3 0.66 0.53 2.41; O4 -1.33 0.20 2.12; H5 -1.92 -0.17 1.41; Ru(s) 0.06 1.33 0.02; Ru(s) 0.32 -1.40 -0.03; H(l) -4.20 0.82 2.08; H(l) 1.86 -3.22 2.28; H(l) -2.26 -3.48 1.52"}, "run_times": ["a search for a fragment's layers with the learned potential PET-MAD (160 atoms): 4,257 s on 16 vCPUs (AMD EPYC).", "anneals by molecular dynamics, and relaxations with a learned potential, and not DFT (110 atoms): 30 s on one shared H100.", "relaxations with a learned potential, and not DFT, 2 runs (110 to 115 atoms): 1 to 2 s each on one shared H100.", "rev-vdW-DF2 relaxation of a slab in our DFT code, 10 runs (110 to 115 atoms): 140 to 564 s each on 16 vCPUs (AMD EPYC, Intel Xeon).", "rev-vdW-DF2 single point on a slab in our DFT code, with a search for lower electronic states, 6 runs (110 to 115 atoms): 57 to 756 s each on 16 vCPUs (AMD EPYC, Intel Xeon).", "a search for a fragment's poses with the learned potential PET-MAD (85 atoms): 248 s on 16 vCPUs (Intel Xeon).", "a search for a fragment's poses among spectators with the learned potential PET-MAD (115 atoms): 589 s on 16 vCPUs (Intel Xeon).", "r²SCAN+rVV10 single point on a slab in our DFT code, with a search for lower electronic states, 3 runs (110 to 115 atoms): 194 to 245 s each on 16 vCPUs (AMD EPYC).", "optB88-vdW single point on a slab in our DFT code, with a search for lower electronic states, 3 runs (110 to 115 atoms): 73 to 124 s each on 16 vCPUs (AMD EPYC, Intel Xeon).", "RPBE single point on a slab in our DFT code, with a search for lower electronic states, 3 runs (110 to 115 atoms): 63 to 109 s each on 16 vCPUs (AMD EPYC, Intel Xeon).", "rev-vdW-DF2 force constants of an adsorbate by finite differences in our DFT code (115 atoms): 1,181 s on 16 vCPUs (Intel Xeon)."]}